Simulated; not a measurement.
{"formula": "Ba2MgGa", "space_group": "R3m", "property": "one free layer's structure and bands, and the energy to peel it off the crystal", "method": {"name": "r²SCAN+rVV10", "program": "dft", "known_error": "Layers with moments or a Hubbard U are all but untested against measurement, and in our tests of r²SCAN+rVV10 on others its exfoliation energies lay within the wide scatter of measurements for three crystals and 35% under the one measurement for a fourth, and of gapless layers only graphene has been compared, whose work function it put 0.3 eV too low."}, "notes": ["The layer's values leave out spin–orbit coupling.", "The free layer keeps the order of spins that it has within the crystal, though the crystal as a whole is antiferromagnetic, and no other was tried.", "r²SCAN can give a metal moments that the real one lacks, so the layer's may be false, and so may the bands that it has with them.", "The layer was relaxed with about 14 Å of vacuum between its images, keeping its symmetry, and wasn't tested for distortions or unstable vibrations. Its cell is converged to about 0.3% by its stress, with any steps made between relaxations in fixed cells.", "The space group and the ground state are the bulk crystal's, as are the sizes of the errors in the later notes, though their warnings about the method hold for the layer too."], "caution": "Some of these results are doubtful; see the notes after them.", "values": {"exfoliation_energy_meV_per_Å2": 26.6, "exfoliation_energy_meV_per_atom": 139, "exfoliation_energy_from_a_better_stacking_meV_per_Å2": 28.0, "layer_band_gap_eV": 0.0, "layer_states_at_fermi_level_per_eV_per_atom": 0.67, "layer_work_function_eV": 2.29, "layer_magnetic_order": "ferromagnetic", "layer_net_moment_μB_per_formula_unit": 0.51, "layer_thickness_between_outermost_nuclei_Å": 4.31, "layer_strain_when_freed_percent": -0.5, "layer_spacing_in_the_crystal_Å": 8.18, "shortest_contact_between_layers_Å": 4.79}, "structure": {"free_layer": {"layer_group_in_its_standard_setting": "p-6m2", "cell": {"a": 4.891, "b": 4.891, "gamma": 120.0}, "columns": ["element", "x", "y", "height_Å"], "atoms": [["Ba", 0.0, 0.0, -2.155], ["Ba", 0.0, 0.0, 2.155], ["Mg", 0.6667, 0.3333, 0.0], ["Ga", 0.3333, 0.6667, 0.0]], "relaxed_in": "r²SCAN+rVV10"}, "bulk_crystal": {"cell": {"a": 4.913, "c": 24.535}, "sites": [["Ba", "3a", 0, 0, 0], ["Ba", "3a", 0, 0, 0.1759], ["Mg", "3a", 0, 0, 0.4213], ["Ga", "3a", 0, 0, 0.7578]], "relaxed_in": "r²SCAN+rVV10", "starting_structure": "a calculated one from the Alexandria database"}}, "ground_state": {"method": "r²SCAN+rVV10", "program": "dft", "energy_above_hull_meV_per_atom": 86, "magnetic_order": "antiferromagnetic"}, "notes_on_the_results": {"notes": ["Those differ slightly, which adds to the error of any difference between the runs, and can by itself fail a check.", "By an estimate from runs of rigid layers, the crystal would gain 1.4 meV/Å² by sliding its layers to another stacking.", "The shortest contact between the crystal's layers is Ba–Ba, which may be partly a chemical bond, unlike those in the van der Waals crystals of our tests.", "The remaining notes are on the crystal's structure and ground state.", "The crystal lies 86 meV per atom above another structure of this formula, one from Alexandria in space group Cmcm.", "Only some starts reach its moments, and DFT often gives such a metal moments that the real one lacks, so this one's may not be real."]}, "run_times": {"this_property": ["r²SCAN+rVV10 single point, 6 runs (8 atoms, 484 k-points, spin-polarised): 44 s to 7.1 min each on 16 vCPUs (Intel Xeon), summing to 14 min.", "r²SCAN+rVV10 single point, 2 runs (4 atoms, spin-polarised, cell with vacuum): 2.0 min (144 k-points) and 2.2 min (121 k-points) on 4 vCPUs (Intel Xeon).", "r²SCAN+rVV10 relaxation in a fixed cell, 3 runs (4 atoms, 121 k-points, spin-polarised, cell with vacuum): from 61 s (3 steps) to 2.7 min (6 steps) on 16 vCPUs (Intel Xeon), summing to 5.1 min.", "r²SCAN+rVV10 single point with band energies (4 atoms, 144 k-points, bands at 78 k-points, spin-polarised, cell with vacuum): 61 s on 16 vCPUs (Intel Xeon).", "Together these used 5.6 vCPU-hours."]}}